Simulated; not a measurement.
{"formula": "Ca2GeAs2", "space_group": "Cmc2_1", "property": "band gap", "method": {"name": "HSE06, without phonons or spin–orbit coupling, but for the values that name the coupling", "program": "dft", "known_error": "In our tests on 27 semiconductors to which it gave under 1 eV, HSE06 missed the measured gap by 0.2 eV on average."}, "notes": ["HSE06's band edges were sought on its k-mesh, at points where the ground state's bands lie at or near their edges, and where its own levels pointed to a narrower gap. So a place that symmetry doesn't fix is usually taken from those bands, and is only rough.", "Coordinates of k are in the reciprocal axes of the conventional cell."], "values": {"band_gap_eV": 0.53, "gap_type": "indirect", "valence_top_at": "near k = (0.08, 1, 0)", "conduction_bottom_at": "near k = (0, 0, 0.4)", "least_direct_gap_eV": 0.91, "least_direct_gap_at": "near k = (0, 1, 0.2)", "band_gap_with_spin_orbit_eV": 0.52}, "structure": {"cell": {"a": 3.952, "b": 19.444, "c": 6.336}, "sites": [["Ca", "4a", 0, 0.0378, 0], ["Ca", "4a", 0, 0.1937, 0.312], ["Ge", "4a", 0, 0.389, 0.2063], ["As", "4a", 0, 0.189, 0.7974], ["As", "4a", 0, 0.4214, 0.8298]], "relaxed_in": "r²SCAN", "starting_structure": "a calculated one from the Open Quantum Materials Database"}, "ground_state": {"method": "r²SCAN", "program": "dft", "energy_above_hull_meV_per_atom": 91, "band_gap_eV": 0.34, "magnetic_order": "none"}, "notes_on_the_results": {"notes": ["The gap with spin–orbit coupling is HSE06's, less the 0.01 eV that the coupling takes from the gap in r²SCAN on this structure.", "The remaining notes are on the crystal's structure and ground state.", "Another structure of this formula, one built by analogy with a form of Ba₂GeAs₂, in space group P2_1/c, lies 35 meV per atom below the crystal."]}, "run_times": {"this_property": ["HSE06 single point with band energies (10 atoms, 100 k-points, bands at 7 k-points): 64 s on 16 vCPUs (Intel Xeon).", "r²SCAN+SOC single point with band energies (10 atoms, 60 k-points, with a search for the band edges over many further k-points): 48 s on 16 vCPUs (Intel Xeon).", "Together these used 30 vCPU-minutes.", "Of these, the runs added for a study of the band edges with spin–orbit coupling (methods run: r²SCAN+SOC) used 13 vCPU-minutes.", "A calculation may also rest on runs that weren't added for it."]}}